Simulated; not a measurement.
{"formula": "C30H30CoN4O10", "space_group": "P-1", "property": "magnetic ordering temperature, exchange couplings and magnons", "method": {"name": "r²SCAN+rVV10 fit to collinear orders' energies, with a classical Monte Carlo", "program": "The DFT code and UppASD 6.0.2", "known_error": "On insulators in our tests, it came within a quarter of the measured ordering temperature for 8 of 17, and was mostly too high."}, "notes": ["These values belong to the calculated collinear order, which may well not be the real one, and another order would have others.", "The couplings are from the energies of collinear orders, with the relaxed crystal held. 12 runs were made, in cells of up to 150 atoms. The k-meshes have 8 points.", "The Curie–Weiss temperature is much rougher than an ordering temperature, and can have the wrong sign where couplings compete.", "With the same couplings, quantum spins S would have mean-field and Curie–Weiss temperatures (S + 1)/S times as large as these classical ones.", "The remaining notes are on the crystal's structure and ground state.", "Without a U, the gap in r²SCAN+rVV10 of a compound with moments on an open d shell can be several times too narrow.", "r²SCAN+rVV10 can choose the wrong magnetic order, or give one to a crystal that really has none."], "caution": "Some of these results are doubtful; see the notes after them.", "structure": {"cell": {"a": 8.076, "b": 9.095, "c": 9.536, "alpha": 85.56, "beta": 81.01, "gamma": 85.16}, "sites": [["N", "2i", 0.2318, 0.1496, 0.7723], ["N", "2i", 0.2309, 0.5315, 0.01], ["H", "2i", 0.0155, 0.6492, 0.4614], ["H", "2i", 0.1273, 0.121, 0.4481], ["H", "2i", 0.1728, 0.4742, 0.6166], ["H", "2i", 0.1543, 0.8814, 0.3468], ["H", "2i", 0.1709, 0.6293, 0.0458], ["H", "2i", 0.2774, 0.4118, 0.8311], ["H", "2i", 0.2625, 0.5914, 0.2665], ["H", "2i", 0.2867, 0.8561, 0.1801], ["H", "2i", 0.3265, 0.9955, 0.2884], ["H", "2i", 0.284, 0.8292, 0.6272], ["H", "2i", 0.4425, 0.9523, 0.611], ["H", "2i", 0.3998, 0.2644, 0.9571], ["H", "2i", 0.4127, 0.4338, 0.4362], ["H", "2i", 0.4497, 0.8878, 0.874], ["H", "2i", 0.4622, 0.8066, 0.4945], ["Co", "1a", 0, 0, 0], ["C", "2i", 0.0249, 0.6738, 0.5689], ["C", "2i", 0.0476, 0.159, 0.243], ["C", "2i", 0.0446, 0.7462, 0.8482], ["C", "2i", 0.057, 0.1937, 0.3793], ["C", "2i", 0.1118, 0.5778, 0.6539], ["C", "2i", 0.1225, 0.6112, 0.7947], ["C", "2i", 0.215, 0.5106, 0.8782], ["C", "2i", 0.2289, 0.9362, 0.2554], ["C", "2i", 0.3209, 0.439, 0.1011], ["C", "2i", 0.3269, 0.4866, 0.2356], ["C", "2i", 0.4023, 0.3038, 0.0611], ["C", "2i", 0.4115, 0.3977, 0.3306], ["C", "2i", 0.42, 0.8367, 0.6035], ["C", "2i", 0.4869, 0.2173, 0.1568], ["C", "2i", 0.4918, 0.2613, 0.2935], ["O", "2i", 0.0548, 0.7835, 0.9752], ["O", "2i", 0.1064, 0.1983, 0.7192], ["O", "2i", 0.123, 0.0362, 0.1791], ["O", "2i", 0.2211, 0.0431, 0.869], ["O", "2i", 0.3713, 0.2014, 0.7356]], "relaxed_in": "r²SCAN+rVV10", "starting_structure": "a measured one from the Crystallography Open Database"}, "values": {"curie_temperature_K": null}, "ground_state": {"method": "r²SCAN+rVV10", "program": "dft", "energy_above_hull_meV_per_atom": 310, "magnetic_order": "ferromagnetic", "kind_of_order_is_decided_in_this_method": false}, "notes_on_the_results": {"notes": ["The fit is too poor for any of the figures below to be given as a value. Such a misfit comes from couplings of more than two spins, from orbitals that are filled differently in different orders, or from longer couplings than could be fitted.", "They are fitted to E = −Σ J e·e over pairs of unit vectors, so a positive J favours parallel spins. There are 3 couplings, out to 9.5 Å, which take in those of longer bonds. Of the couplings, 2 are too small to tell from none, and taken as none. The fit misses the energies by 0.00 meV per spin, where those energies span 0.05 meV per spin. The spins are Co 3.0 μB, by the orders' net moments.", "The chief couplings in meV, each with the first atom's number of such neighbours: Co–Co −0.02 (2 at 9.10 Å).", "All of one atom's couplings add up to: Co −0.04 meV.", "Cooled in UppASD, the model ends in a spiral or canted state, 0.04 meV per spin below this order. In that state the Co–Co pairs at 9.10 Å that are parallel in this order have a mean cosine of −1.00.", "In a classical Monte Carlo (UppASD) it is disordered even at a twenty-fifth of the 0.17 K of mean field, so no ordering temperature or magnons are given. Its couplings of over a twentieth of the strongest join the spins only into chains. The Curie–Weiss temperature is −0.17 K for these classical spins.", "The remaining notes are on the crystal's structure and ground state.", "Its volume ends 6% smaller than in the measured structure from which it began. The calculation leaves out thermal and zero-point expansion.", "The magnetic order is undecided, since the lowest states are too close to rank with confidence. The spins lie 8.1 Å or more apart and hardly couple, so they would be paramagnetic at all but the lowest temperatures."]}, "run_times": {"this_property": ["r²SCAN+rVV10 single point, 12 runs (150 atoms, 8 k-points, spin-polarised): 42 to 77 s each on 16 vCPUs (Intel Xeon), summing to 11 min.", "UppASD, classical Heisenberg Monte Carlo temperature scan with the model's ground state (1 spin and 1 coupling per cell, supercells of some thousands of spins): 9 s on 16 vCPUs (Intel Xeon).", "Together these used 3.1 vCPU-hours."]}}